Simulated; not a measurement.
{"formula": "CuSnF6", "space_group": "P-1", "property": "Mössbauer parameters", "of": {"nucleus": "119Sn"}, "method": {"name": "r²SCAN", "program": "dft", "known_error": "In our tests its isomer shifts missed 27 measured ones by 0.12 mm/s on average, and its splittings were typically a quarter off, and too large for tin(II)."}, "notes": ["The parameters are for atoms at rest. Velocities are for the γ ray of 23.87 keV. The splitting has the sign of eQVzz, for the excited level's tabulated quadrupole moment Q of −132 mb (Stone, IAEA, INDC(NDS)-0833, 2021).", "The hyperfine field rests on the calculated magnetic order, leaves out its orbital and dipolar parts, and isn't given as a value. At Sb in Pd₂MnSb it was 15% too large (Phys. Rev. C 13, OSTI 7362589).", "The isomer shift is against CaSnO₃ or SnO₂, from the density at the nucleus by a straight line that is fitted to the measured shifts of 27 sites. How well it ranks similar crystals hasn't been tested.", "Spin–orbit coupling is left out, which can move the gradients at and beside Sn. In our tests it moved some heavy elements' by next to nothing, and Bi's in Bi₂Se₃ by over half.", "The gradients are those of the magnetic state, whose order, uneven filling of the orbitals or slight distortion can give a site a gradient or an asymmetry that the structure's symmetry forbids.", "The remaining notes are on the crystal's structure and ground state.", "r²SCAN can choose the wrong magnetic order, or give one to a crystal that really has none."], "caution": "The crystal's structure or ground state is in some doubt; see the notes after the results.", "structure": {"cell": {"a": 5.024, "b": 5.081, "c": 5.405, "alpha": 63.18, "beta": 89.67, "gamma": 62.09}, "sites": [["Cu", "1a", 0, 0, 0], ["Sn", "1f", 0.5, 0, 0.5], ["F", "2i", 0.1216, 0.1245, 0.2482], ["F", "2i", 0.2431, 0.1372, 0.7515], ["F", "2i", 0.4059, 0.4702, 0.2645]], "relaxed_in": "r²SCAN", "starting_structure": "a calculated one from the Materials Project"}, "values": {"sites": {"Sn": {"isomer_shift_mm_per_s": -0.28, "quadrupole_splitting_mm_per_s": 0.83, "Vzz_1e21_V_per_m2": -10.0, "asymmetry": 0.08, "Vzz_axis": "towards a neighbouring F", "contact_hyperfine_field_T": null}}}, "ground_state": {"method": "r²SCAN", "program": "dft", "energy_above_hull_meV_per_atom": 0, "magnetic_order": "antiferromagnetic", "kind_of_order_is_decided_in_this_method": false}, "notes_on_the_results": {"notes": ["At Sn the calculation gives a contact hyperfine field of size 2.5 T.", "By Löwdin's projections, Sn's valence shell holds 0.71 s and 1.18 p electrons, of which the p orbital along the axis of Vzz holds 0.40 electrons, and the two across it 0.39 each on average. These counts move charge from anions to cations, so they compare only between sites with like neighbours, and to about 0.03 electron. In our tests an imbalance of under 0.2 electron followed the gradient poorly. In a few test crystals an s electron was worth about +3.6 mm/s of shift, and a p electron −0.4.", "The remaining notes are on the crystal's structure and ground state.", "The crystal's relaxation began in space group R-3 with 8 atoms in the primitive cell, and didn't keep that symmetry.", "The magnetic order is undecided, since the lowest states are too close to rank with confidence.", "Without a U, the gap in r²SCAN of a compound with moments on an open d shell can be several times too narrow."]}, "run_times": {"this_property": ["r²SCAN single point with electric field gradients (16 atoms, 256 k-points, spin-polarised): 34 s on 16 vCPUs (AMD EPYC).", "r²SCAN single point (16 atoms, 256 k-points, spin-polarised): 44 s on 16 vCPUs (AMD EPYC).", "Together these used 21 vCPU-minutes."]}}